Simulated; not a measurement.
{"property": "capture of carriers at a defect's level", "host": "Hf₀.₅Zr₀.₅O₂ in hafnia's polar orthorhombic form, with Hf and Zr in alternate (001) planes", "formula": "HfZrO4", "space_group": "Pc", "defect": "La on a site of Hf next to Sr on a site of Hf", "symbol": "La_Hf–Sr_Hf", "level": "(+1/0)", "series": ["Capture at the levels of La_Hf–Sr_Hf in Hf₀.₅Zr₀.₅O₂ in hafnia's polar orthorhombic form, with Hf and Zr in alternate (001) planes", "Capture at the (+1/0) level of La_Hf in Hf₀.₅Zr₀.₅O₂ in hafnia's polar orthorhombic form, with Hf and Zr in alternate (001) planes, alone and with a neighbouring defect", "Capture at the (+1/0) level of Sr_Hf in Hf₀.₅Zr₀.₅O₂ in hafnia's polar orthorhombic form, with Hf and Zr in alternate (001) planes, alone and with a neighbouring defect"], "method": "Every value is calculated by DFT, and not measured, in our plane-wave PAW DFT code. Each is under its method's name: the screened hybrid HSE06; DD-r²SCAN, which is r²SCAN with a share of 1/ε∞ = 0.205 of unscreened exact exchange; the middle-range hybrid HISS; or plain r²SCAN, whose gap is too narrow. The cell has 144 sites, on r²SCAN's lattice, with one mean-value k-point and smooth cutoffs centred on 510 eV (HSE06 and HISS) and 540 eV (DD-r²SCAN and r²SCAN). Each charge's start came from a search of many sites, shapes and spins in r²SCAN and HSE06, on an earlier build. HSE06 relaxed those starts. To find two states that a downhill path joins, one charge's structure is then given the other charge and relaxed. Each method relaxed both states at those spins, and followed each along the line through the minima, with closed shells kept unpolarised. Lower electronic states were searched for at both minima's structures, and not at the other points. The points take a looser SCF tolerance than the default, which moved a test's energy by under 0.2 meV. Where the carrier leaves its orbital on the defect, the difference of the two curves is extended as a straight line. Levels have Kumagai and Oba's correction (Phys. Rev. B 89, 195205), and count from that method's own band edges. The ions beyond the cell are added, as a second vibration that a point charge displaces, to the relaxation energies, Huang–Rhys factors, light, barriers and cross-sections. Cross-sections follow Alkauskas, Yan and Van de Walle (Phys. Rev. B 90, 075202), on each method's anharmonic curves. All take HSE06's electron–phonon coupling with the bands within 26 meV of the edge, uncorrected for the cell's charge, and a point charge's Sommerfeld factor at HSE06's harmonic mean mass. That analysis is by our own code. There is no spin–orbit coupling, dispersion term, vibrational entropy or narrowing of the gap by vibrations.", "lab_check": {"result": "This kind missed most of the marks that were set before it was compared with measurements. Only its levels passed. The figures are HSE06's, mostly for Si, Ge and GaN, and no gate oxide or silicon nitride was checked.", "levels": "Passed in HSE06 and DD-r²SCAN, and missed in the other two. 55 of 57 were found, and missed by 0.13 eV on average (10% of the gap), and by up to 0.67. DD-r²SCAN's missed by 0.13, HISS's by 0.18 and r²SCAN's by 0.28. Differences within a host missed by 0.14 eV, which is 90% of their mean size, though those over 0.2 eV had the right sign in 93% of pairs. The only three in oxides (Ga₂O₃ and ZnO) were all about 0.4 eV too shallow (34 to 71% of their depth). HSE06's gaps of GaN and AlN are 8% too narrow, and the other hybrids' 5 to 16% too wide. Oxides' gaps may be further off.", "relaxation_energies": "Missed. 20 were too large by 0.17 eV on average (53% of the measured mean), as an offset and not a factor, and the other hybrids' were larger still. In GaN about 0.07 eV of that comes from how the measured ones are defined. Changes within a host were good to 28%, and those over 0.1 eV had the right sign in 96% of pairs. Ten phonon energies were 37% too low, largely as they leave out the ions beyond the cell.", "light": "Missed. All 16 energies were too low, by 0.45 eV on average (17%; DD-r²SCAN's missed by 12% and HISS's by 11%) and by up to 1.3 in ZnO, though changes over 0.2 eV within a host all had the right sign. Ten widths in GaN were within 11% on average, but their order was unreliable.", "cross_sections": "Missed badly. 30 of 44 got a value. The 16 that release under three times their relaxation energy were off by a median factor of 10, and by up to 10⁵. The other 14 were off by a median factor of about 6,000, and by up to 10¹⁰ or more, nearly all too low, as were all 7 at attractive centres.", "barriers": "Missed. The cross-sections' own had a value for only 11, which missed by 0.02 eV on average, or as much as their size. Of the 16 classical barriers on the curves, 8 were under 0.1 eV, and the rest were 0.12 to 2.3 eV. So a high barrier or a small cross-section here doesn't show that the real capture is slow."}, "known_error": "A random sample, of 69 levels of 25 defects, was repeated in HSE06 in a cell about twice as large, at one k-point. In gaps over 2 eV the levels moved by 0.3% of the gap on average, the relaxation energies by 1.5% of their mean and the barriers by 5% of theirs. In narrower gaps those were 1.3%, 7% and 27%, the last mostly in a few cases. Cross-sections typically moved under twofold, but at worst by over 10⁵ (in Ge). By the later, fuller set of those repeats, about one in nine distances between the minima, and one in seven Huang–Rhys factors, moved by 10% or more. Searching 26 crossings in all coordinates changed their barriers by about 20% of their mean, and lowered 5 by over 0.1 eV. In a small cell, VASP's HSE06 repeated 172 sums of the two relaxation energies to 0.3% of their mean in the wider gaps, and to 0.5% in the narrower. In one more it ended in another electronic state, and was 55% higher. A barrier that rests on an extended curve is rough. Searching 61 defects again, with three times the random moves, found a lower state at 7 of their 183 stable charges (4%).", "definitions": "Q is the mass-weighted distance along the straight line from the higher charge's minimum (x = 0) to the lower's (x = 1). A charge's relaxation energy is its energy at the other's structure above its own minimum. Its phonon energy is from the cell's curvature along Q about that minimum, and its Huang–Rhys factor counts the phonons in its relaxation. A barrier on the curves is the least classical energy at which the two states meet, with the carrier at its band's edge. Tunnelling or a crossing off the line can make a real activation energy far lower, and a repulsive centre's field adds to it. Marcus's is (released − λ)²/4λ, for the mean relaxation energy λ, where the two are within twofold. A capture is inverted if it releases more than the final charge's relaxation energy. Light's energies are vertical ones, between the level and that band's edge. They're given where they lie in the gap and both charges keep the carrier on the defect, and don't show that it glows. A width is at half height, for a Gaussian. It takes one vibration along the line for all those in the cell, and so is narrower than they would give wherever soft and stiff ones both take part. A cross-section is for direct capture by many phonons alone, into one final structure, and is the coefficient over √(3kT/m), with the density-of-states mass. It leaves out capture through excited or hydrogen-like states, other vibrations, Auger capture and light, so a real one can be far larger. The carrier is taken to be in its band, though many oxides trap holes by themselves. A host's atom between the sites, with an empty site beside it, has sometimes just swung aside by about 1 Å, with its bonds whole. A small v is a vacancy.", "notes_with_values_in_HSE06_unless_they_name_another_method": ["In this host HSE06 traps a hole with no defect, about 0.35 eV from its band's edge. So a defect binds one only by as much as its level is deeper than that.", "Some of these results are doubtful; see the notes after them."], "band_gap_eV": {"HSE06": 5.62, "DD-r²SCAN": 6.33, "HISS": 6.49, "r²SCAN": 4.47}, "level_above_valence_band_eV": {"HSE06": 0.65, "DD-r²SCAN": 1.03, "HISS": 1.13, "r²SCAN": 0.03}, "distance_between_the_minima_u½Å": {"HSE06": 2.67, "DD-r²SCAN": 2.74, "HISS": 2.8, "r²SCAN": 2.36}, "longest_move_of_an_atom_Å": {"HSE06": 0.23, "DD-r²SCAN": 0.22, "HISS": 0.2, "r²SCAN": 0.23}, "part_of_each_relaxation_energy_from_ions_beyond_the_cell_eV": 0.29, "states": [{"charge": 1, "net_spin_μB": 2, "structure_in_HSE06": "One La lies on a 7-fold site of Hf, with 8 O at 2.31 to 2.79 Å. One Sr lies 0.46 Å from a 7-fold site of Hf, with 8 O at 2.22 to 2.62 Å. Those two atoms are 3.70 Å apart. Of the host's other atoms, these have drawn together: O–O from 2.54 to 1.45 Å.", "relaxation_is_a_rough_one_from_an_extended_curve_in": "HSE06 and r²SCAN", "relaxation_energy_eV": {"HSE06": 1.07, "DD-r²SCAN": 1.12, "HISS": 1.31, "r²SCAN": 0.72}, "phonon_energy_meV": {"HSE06": 33, "DD-r²SCAN": 34, "HISS": 35, "r²SCAN": 29}, "Huang_Rhys_factor": {"HSE06": 27.0, "DD-r²SCAN": 28.0, "HISS": 33.0, "r²SCAN": 19.0}}, {"charge": 0, "net_spin_μB": 1, "structure_in_HSE06": "One La lies on a 7-fold site of Hf, with 8 O at 2.30 to 2.97 Å. One Sr lies 0.47 Å from a 7-fold site of Hf, with 8 O at 2.22 to 2.67 Å. Those two atoms are 3.72 Å apart. Of the host's other atoms, these have drawn together: Hf–O from 3.55 to 2.89 Å and O–O from 2.54 to 1.45 Å.", "relaxation_energy_eV": {"HSE06": 1.34, "DD-r²SCAN": 1.4, "HISS": 1.49, "r²SCAN": 0.94}, "phonon_energy_meV": {"HSE06": 35, "DD-r²SCAN": 35, "HISS": 36, "r²SCAN": 34}, "Huang_Rhys_factor": {"HSE06": 34.0, "DD-r²SCAN": 35.0, "HISS": 37.0, "r²SCAN": 23.0}}], "electron_capture": {"reaction": "La_Hf–Sr_Hf(+1) + e⁻ → La_Hf–Sr_Hf(0)", "centre": "attractive", "energy_released_eV": {"HSE06": 4.97, "DD-r²SCAN": 5.3, "HISS": 5.37, "r²SCAN": 4.43}, "barrier_rests_on_an_extended_curve_in": "HSE06, DD-r²SCAN, HISS and r²SCAN", "barrier_on_the_curves_eV": {"DD-r²SCAN": "over 2.5", "HISS": "over 2.5", "r²SCAN": "over 2.5"}, "Marcus's_barrier_eV": {"HSE06": "over 2.5", "DD-r²SCAN": "over 2.5", "HISS": "over 2.5", "r²SCAN": "over 2.5"}, "emitted_light_eV": {"HSE06": 3.62, "DD-r²SCAN": 3.9, "HISS": 3.87, "r²SCAN": 3.49}, "its_width_at_0_K_eV": {"HSE06": 0.58, "DD-r²SCAN": 0.6, "HISS": 0.61, "r²SCAN": 0.46}, "doubts_on_the_cross_section": "In HSE06 the capture releases over three times its relaxation energy, where one vibration gives far too little, and other routes usually take over. The coupling along the line is very weak, as it is where symmetry forbids it, so other vibrations, or a band just past the edge, may carry the capture. An attractive centre often captures much faster through its hydrogen-like states.", "direct_multiphonon_cross_section_at_300_K_cm²": {"HSE06": "under 1e-24", "DD-r²SCAN": "under 1e-24", "HISS": "under 1e-24", "r²SCAN": "under 1e-24"}, "in_HSE06": {"coupling_eV_per_u½Å": 0.0003, "coupling_taken_at": "La_Hf–Sr_Hf(+1)", "Sommerfeld_factor_at_300_K": 9.2}}, "hole_capture": {"reaction": "La_Hf–Sr_Hf(0) + h⁺ → La_Hf–Sr_Hf(+1)", "centre": "neutral", "energy_released_eV": {"HSE06": 0.65, "DD-r²SCAN": 1.03, "HISS": 1.13, "r²SCAN": 0.03}, "barrier_rests_on_an_extended_curve_in": "HSE06, DD-r²SCAN and r²SCAN", "barrier_on_the_curves_eV": {"HSE06": 0.05, "DD-r²SCAN": 0.01, "HISS": 0.01}, "Marcus's_barrier_eV": {"HSE06": 0.06, "DD-r²SCAN": 0.01, "HISS": 0.01, "r²SCAN": 0.19}, "absorbed_light_that_frees_the_carrier_eV": {"HSE06": 2.0, "DD-r²SCAN": 2.43, "HISS": 2.62, "r²SCAN": 0.98}, "direct_multiphonon_cross_section_at_300_K_cm²": {"HSE06": 2.6e-15, "DD-r²SCAN": 1.2e-14, "HISS": 1.2e-14, "r²SCAN": 1e-17}, "its_range_among_the_hybrids_in_decades": 0.7, "in_HSE06": {"coupling_eV_per_u½Å": 0.025, "coupling_taken_at": "La_Hf–Sr_Hf(+1)", "Sommerfeld_factor_at_300_K": 1.0, "coefficient_at_300_K_cm³_per_s": 1.9e-08, "cross_section_cm²": {"150 K": 2.7e-15, "450 K": 2.6e-15}, "its_activation_energy_near_300_K_eV": 0.0}}, "agreement_between_methods": {"the_level_lies": {"in the gap's lower half": "HSE06, DD-r²SCAN, HISS and r²SCAN"}, "the_lower_barrier_on_the_curves_is": {"the hole's": "HSE06, DD-r²SCAN, HISS and r²SCAN"}, "the_electron's_capture_is": {"inverted": "HSE06, DD-r²SCAN, HISS and r²SCAN"}, "the_hole's_capture_is": {"not inverted": "HSE06, DD-r²SCAN, HISS and r²SCAN"}, "range_of_λ_among_the_hybrids_as_percent_of_its_mean": 15}, "atoms_in_HSE06": {"orbital_that_takes_the_carrier": "By Löwdin's projections at x = 0.5 and one k-point, which can make like atoms differ, it has 52% on O10 (mostly p), 17% on O13 (mostly p) and 13% on O8 (mostly p), and 5% on the half of the atoms that is furthest from the defect.", "bonds_and_near_distances_that_change_most_Å_from_+1_to_0": ["O10–O13 2.34 → 2.63", "O8–La1 2.795 → 2.969", "O13–Zr3 2.191 → 2.075", "Zr2–O10 2.148 → 2.039", "O10–La1 2.450 → 2.353", "O10–Zr1 2.119 → 2.022", "O14–Zr1 2.136 → 2.213"], "columns": "atom | place at x = 0, in Å from the defect's middle | move to x = 1, in Å | moments at x = 0 and 1, in μB | Bader charges likewise", "nearest_atoms": ["La1 | 1.43 -1.17 -0.10 | 0.02 0.01 0.05 | 0.01 0.00 | 2.22 2.20", "Sr1 | -1.43 1.17 0.10 | -0.02 0.00 -0.01 | 0.04 0.04 | 1.60 1.60", "O1 | -2.65 2.53 1.36 | 0.00 0.00 0.00 | 0.01 0.01 | -1.36 -1.36", "O2 | -1.92 -0.85 -0.84 | 0.00 0.00 0.01 | 0.56 0.54 | -1.01 -1.02", "O4 | 3.39 -0.22 -0.91 | 0.02 0.00 0.01 | 0.01 0.00 | -1.36 -1.36", "O5 | 0.70 1.08 -0.85 | -0.01 -0.01 0.00 | 0.00 0.00 | -0.75 -0.75", "O6 | -2.77 2.48 -1.40 | -0.01 0.01 0.00 | 0.00 0.00 | -1.38 -1.38", "O8 | -0.14 0.08 1.84 | -0.20 0.08 0.07 | 0.10 0.00 | -1.33 -1.36", "O9 | 2.72 -2.78 -1.38 | 0.01 0.01 0.00 | 0.00 0.00 | -1.38 -1.38", "O10 | 2.37 -0.11 1.90 | -0.13 -0.14 0.08 | 0.64 0.00 | -0.93 -1.34", "O11 | 2.83 -2.67 1.25 | 0.01 -0.04 -0.01 | 0.01 0.00 | -1.37 -1.37", "O12 | 0.24 2.40 -1.25 | -0.01 -0.01 0.00 | 0.00 0.00 | -0.76 -0.77", "Zr1 | 1.17 1.50 2.55 | 0.03 -0.12 -0.01 | 0.00 0.00 | 2.72 2.72", "Zr2 | 3.94 -1.44 2.53 | -0.06 0.10 -0.04 | -0.01 0.00 | 2.73 2.73", "O13 | 4.66 0.33 1.72 | 0.13 0.02 -0.02 | 0.20 0.01 | -1.26 -1.36", "O14 | -0.03 2.74 3.81 | 0.01 -0.01 0.00 | 0.00 0.00 | -1.38 -1.39", "Zr3 | 6.47 1.33 2.44 | 0.01 -0.01 -0.02 | 0.03 0.02 | 2.73 2.73"]}, "curves_in_HSE06": {"columns": "x | Q in u½Å | the cell's energy in eV above its own minimum, of La_Hf–Sr_Hf(+1) | of La_Hf–Sr_Hf(0). Brackets mark a point that the curve leaves out, as one charge's electrons are changing their state there or before it, and a dash one that wasn't obtained.", "points": ["-1.58 | -4.23 | 2.608 | –", "-1.18 | -3.14 | 1.408 | –", "-0.78 | -2.10 | 0.610 | –", "-0.40 | -1.07 | 0.153 | (1.566)", "0.00 | 0.00 | 0.000 | 1.058", "0.25 | 0.67 | 0.056 | 0.597", "0.50 | 1.34 | 0.215 | 0.265", "0.75 | 2.00 | 0.453 | 0.066", "1.00 | 2.67 | (0.714) | 0.000", "1.36 | 3.64 | (0.879) | 0.138", "1.76 | 4.70 | – | 0.596", "2.17 | 5.80 | – | 1.396", "2.60 | 6.96 | – | 2.595"]}, "host_crystal": {"primitive_cell_Å": ["0.0000 5.0511 0.0000", "-0.0077 0.0000 5.0781", "5.2654 0.0000 -0.0080"], "supercell_matrix": [[-2, 1, -1], [1, -2, -1], [-1, -2, 1]], "nearest_image_Å": 12.5, "means_over_directions_in_r²SCAN": {"optical_permittivity": 4.88, "static_permittivity": 23.6, "mean_longitudinal_optical_phonon_meV": 83}, "masses_of_one_band_and_valley_in_HSE06": {"electron": {"density_of_states": 1.8, "harmonic_mean": 1.8}, "hole": {"density_of_states": 2.5, "harmonic_mean": 1.7}}}, "notes_on_the_results": {"notes_with_values_in_HSE06_unless_they_name_another_method": ["This La_Hf–Sr_Hf(+1) lies 0.03 eV above the lowest that was found at that charge. The level between the two charges' lowest states is at 0.68 eV from the valence band's edge.", "The search for starts, in HSE06 or r²SCAN, met a state well under its own lowest La_Hf–Sr_Hf(+1), at this charge or another, in which the host had rearranged further or another defect had formed. That state wasn't taken as a start.", "The search for starts, in HSE06 or r²SCAN, met a state a little under its own lowest La_Hf–Sr_Hf(0), at this charge or another, in which the host had rearranged further or another defect had formed. That state wasn't taken as a start.", "When the lowest La_Hf–Sr_Hf(+1) was given an electron, it relaxed to a state 0.10 eV above the lowest La_Hf–Sr_Hf(0).", "In DD-r²SCAN the carrier changes its orbital on the defect between the minima. The curves keep to one orbital, so barriers beyond that change are less sure.", "With no defect, this host traps two holes in HSE06 as an O–O bond, and this level is little deeper than that, if at all. "]}, "run_times": ["HSE06 relaxation and search for lower electronic states in our DFT code, 4 runs (144 atoms): 41 to 57 s each on one H100.", "HSE06 in our DFT code: both charges' relaxations, the points of both curves, and the searches for lower electronic states (144 atoms): 285 s on one H100.", "HSE06 relaxation of the perfect supercell, and band edges in the primitive cell, in our DFT code (144 atoms): 24 s on one H200.", "HSE06 electron–phonon couplings with the band edges in our DFT code (144 atoms): 178 s on one H100.", "DD-r²SCAN in our DFT code: both charges' relaxations, the points of both curves, and the searches for lower electronic states (144 atoms): 355 s on one H100.", "DD-r²SCAN relaxation of the perfect supercell, and band edges in the primitive cell, in our DFT code (144 atoms): 24 s on one H200.", "HISS in our DFT code: both charges' relaxations, the points of both curves, and the searches for lower electronic states (144 atoms): 306 s on one H100.", "HISS relaxation of the perfect supercell, and band edges in the primitive cell, in our DFT code (144 atoms): 34 s on one H200.", "r²SCAN in our DFT code: both charges' relaxations, the points of both curves, and the searches for lower electronic states (144 atoms): 1,188 s on 32 vCPUs (Intel Xeon 6975P-C).", "r²SCAN relaxation of the perfect supercell, and band edges in the primitive cell, in our DFT code (144 atoms): 17 s on 32 vCPUs (AMD EPYC)."]}